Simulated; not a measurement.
{"formula": "La2Ni4IrSb3", "space_group": "P-4m2", "property": "relaxed structure and formation energy", "method": {"name": "r²SCAN", "program": "dft", "known_error": "On magnetic metals in our tests, it missed measured formation enthalpies by 0.08 eV per atom and volumes by 2% on average. Its competing phases and elements may have used any of our builds. Put on one zero, their energies agreed within 0.13 meV per atom in nine of ten, but about one magnetic run in fifty ended in another state."}, "notes": ["A learned potential took the relaxation's first steps, and DFT finished it. No distortion of lower symmetry was looked for, except any that an order of spins or orbitals brings, so the crystal may be unstable against one.", "The values with spin–orbit coupling rest on a further run, with no atom moved and the spins started along c. All the others leave it out.", "The hull is built from a list of measured and predicted phases of these elements, in the same method. Most of those were relaxed by a learned potential and then loosely by DFT, which in a few left the potential's cell as it was.", "In our tests the cohesive energies of 22 transition metals missed by 0.4 eV per atom on average, and a compound carries its elements' errors in proportion.", "The states at the Fermi level are averaged over about 0.1 eV.", "A label such as Ni1 counts that element's sites, in the structure's order.", "The formation energy is relative to double hcp La, ferromagnetic fcc Ni, fcc Ir and rhombohedral Sb.", "Our list of phases has no other structure of this formula, so none was compared.", "The magnetic orders were compared without spin–orbit coupling, which is strong on Ir, and can change which is lowest.", "r²SCAN can give a metal moments that are too large, or that the real one lacks, and can choose the wrong order."], "caution": "Some of these results are doubtful; see the notes after them.", "values": {"formation_energy_eV_per_atom": -0.613, "energy_above_hull_meV_per_atom": 76, "cohesive_energy_eV_per_atom": 4.74, "band_gap_eV": 0.0, "states_at_fermi_level_per_eV_per_atom": 0.76, "unenhanced_sommerfeld_coefficient_mJ_per_K2_per_mol_of_atoms": 1.8, "density_g_per_cm3": 9.2, "volume_Å3_per_atom": 19.31, "magnetic_order": "antiferromagnetic", "kind_of_order_is_decided_in_this_method": false, "net_moment_μB_per_formula_unit": 0.0, "formation_energy_with_spin_orbit_eV_per_atom": -0.613, "band_gap_with_spin_orbit_eV": 0.0, "states_at_fermi_level_with_spin_orbit_per_eV_per_atom": 0.8, "dimensions_of_bonding": 3, "is_polar": false, "nearest_neighbours_Å": {"Ni–Ir": 2.51, "Ni–Sb": 2.51, "La–Sb": 3.33}, "neighbours": {"La": "6 Sb (4 at 3.33 and 2 at 3.35 Å), 8 Ni (4 at 3.34 and 4 at 3.35 Å) and 2 Ir at 3.35 Å [1 more Sb at 3.82 Å]", "Ni1 and Ni2": "4 Sb at 2.53 Å, 4 Ni at 3.09 Å and 4 La at 3.34 Å", "Ni3": "2 Ir at 2.51 Å, 3 Sb (2 at 2.51 and 1 at 2.54 Å) and 4 La at 3.35 Å", "Ir": "4 Ni at 2.51 Å, 4 Sb at 3.09 Å and 4 La at 3.35 Å [distorted cuboctahedron]", "Sb1": "4 Ni at 2.51 Å, 4 Ir at 3.09 Å and 4 La at 3.35 Å [distorted cuboctahedron]", "Sb2": "5 Ni (4 at 2.53 and 1 at 2.54 Å) and 4 La at 3.33 Å [1 more La at 3.82 Å]"}, "lowest_mixture_of_other_formulas": [{"formula": "Ni", "share_of_atoms": 0.333}, {"formula": "La2Ir3Sb4", "space_group": "Pnma", "share_of_atoms": 0.3, "formation_energy_eV_per_atom": -0.86, "structure_is_from": "the Materials Project"}, {"formula": "LaSb", "space_group": "Fm-3m", "share_of_atoms": 0.2, "formation_energy_eV_per_atom": -1.534, "structure_is_from": "the Materials Project"}, {"formula": "LaNi2Sb2", "space_group": "P4/nmm", "share_of_atoms": 0.167, "formation_energy_eV_per_atom": -0.742, "structure_is_by_analogy": true}], "energy_above_that_mixture_meV_per_atom": 76}, "structure": {"cell": {"a": 4.363, "c": 10.14}, "sites": [["La", "2g", 0, 0.5, 0.2495], ["Ni", "1a", 0, 0, 0], ["Ni", "1b", 0.5, 0.5, 0], ["Ni", "2g", 0, 0.5, 0.622], ["Ir", "1c", 0.5, 0.5, 0.5], ["Sb", "1d", 0, 0, 0.5], ["Sb", "2g", 0, 0.5, 0.8728]], "relaxed_in": "r²SCAN", "before_relaxation": {"source": "a calculated one from the Alexandria database", "space_group": "P-4m2", "cell": {"a": 4.338, "c": 10.382}, "sites": [["La", "2g", 0, 0.5, 0.2541], ["Ni", "1a", 0, 0, 0], ["Ni", "1b", 0.5, 0.5, 0], ["Ni", "2g", 0, 0.5, 0.6295], ["Ir", "1c", 0.5, 0.5, 0.5], ["Sb", "1d", 0, 0, 0.5], ["Sb", "2g", 0, 0.5, 0.8726]]}}, "notes_on_the_results": {"notes": ["The magnetic order is undecided, since the lowest states are too close to rank with confidence."]}, "run_times": {"relaxation_and_ground_state": ["The learned potential PET-OMat, first guess at the structure, which DFT may not use (10 atoms): 11 s on 4 vCPUs (Intel Xeon).", "r²SCAN single point, 6 runs (10 atoms): from 25 s (192 k-points, light settings) to 1.8 min (192 k-points, spin-polarised, light settings) on 4 vCPUs (Intel Xeon), summing to 5.9 min.", "r²SCAN single point, 7 runs (spin-polarised): from 32 s (20 atoms, 98 k-points, light settings) to 1.8 min (20 atoms, 96 k-points, light settings) on 16 vCPUs (Intel Xeon), summing to 6.5 min.", "r²SCAN relaxation (10 atoms, 196 k-points, spin-polarised, 6 steps): 41 s on 16 vCPUs (Intel Xeon).", "r²SCAN single point (20 atoms, 96 k-points, spin-polarised, light settings): 10 min on 16 vCPUs (Intel Xeon).", "r²SCAN single point with band energies (20 atoms, 256 k-points, bands at 77 k-points, spin-polarised): 2.4 min on 16 vCPUs (Intel Xeon).", "r²SCAN single point with density of states (20 atoms, 50 k-points, 400-point k-mesh for the density of states, spin-polarised): 1.8 min on 16 vCPUs (Intel Xeon).", "r²SCAN+SOC single point with density of states (20 atoms, 50 k-points, 400-point k-mesh for the density of states): 5.2 min on 16 vCPUs (Intel Xeon).", "Together these used 7.5 vCPU-hours."]}}